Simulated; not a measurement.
{"formula": "ScSnF7", "space_group": "P2_1", "property": "electronic permittivity and Born charges", "method": {"name": "HSE06 perturbation theory, with the ions held, on the structure from r²SCAN", "program": "dft", "known_error": "In our tests of HSE06 on 19 crystals without moments, the electronic permittivity was typically 2% from the measured one, and at worst 35% too low."}, "notes": ["The indices and the reflectance, at normal incidence, hold well below the gap and above the vibrations, and the polarisability is by Clausius and Mossotti's relation. A single permittivity is a mean over directions, and the single index and the reflectance follow from the mean electronic permittivity. The principal indices are listed lowest first, and the birefringence is their spread.", "Tensors have x along a and y in the plane of a and b, and a Born tensor is that of the atom at its site's listed position, with a row for each direction of the field. An element's sites are numbered in the structure's order.", "The structure's stability wasn't tested in HSE06.", "The values leave out spin–orbit coupling.", "The remaining notes are on the crystal's structure and ground state.", "The gap of a halide in r²SCAN is typically 25 to 35% too narrow, by our tests."], "structure": {"cell": {"a": 5.666, "b": 5.449, "c": 7.939, "beta": 104.25}, "sites": [["Sc", "2a", 0.1457, 0, 0.1868], ["Sn", "2a", 0.3229, -0.0012, 0.7289], ["F", "2a", 0.0205, 0.2567, 1.0009], ["F", "2a", 0.0421, 0.7745, 0.7009], ["F", "2a", 0.1199, 0.2972, 0.7126], ["F", "2a", 0.2743, 0.9902, 0.4772], ["F", "2a", 0.3831, 0.9777, 0.9811], ["F", "2a", 0.3828, 0.7041, 0.2529], ["F", "2a", 0.4529, 0.2168, 0.2626]], "relaxed_in": "r²SCAN", "starting_structure": "a guess, made by putting other elements into another crystal's structure, and relaxing or resizing it with learned potentials"}, "values": {"electronic_permittivity": 2.24, "refractive_index": 1.5, "principal_refractive_indices": [1.486, 1.498, 1.504], "birefringence": 0.018, "reflectance_below_the_gap": 0.04, "electronic_polarisability_Å3_per_formula_unit": 8.29, "electronic_permittivity_tensor": [[2.21, 0, 0], [0, 2.26, 0], [0, 0, 2.24]], "born_charges_e": [{"site": "Sc", "mean": 3.95, "tensor": [[3.74, -0.14, 0.04], [0.19, 4.15, 0.04], [0.02, -0.01, 3.94]]}, {"site": "Sn", "mean": 4.02, "tensor": [[4.1, -0.14, -0.05], [0.14, 4.05, 0.03], [-0.03, 0, 3.91]]}, {"site": "F1", "mean": -1.24, "tensor": [[-0.8, 0.32, -0.26], [0.29, -1.49, 0.78], [-0.18, 0.7, -1.42]]}, {"site": "F2", "mean": -1.11, "tensor": [[-1.29, -0.61, 0.14], [-0.63, -1.28, 0.13], [0.12, 0.12, -0.77]]}, {"site": "F3", "mean": -1.11, "tensor": [[-1.27, 0.59, 0.16], [0.61, -1.3, -0.11], [0.14, -0.1, -0.75]]}, {"site": "F4", "mean": -1.14, "tensor": [[-0.7, 0.03, 0.01], [-0.02, -0.68, 0.02], [0.02, 0, -2.06]]}, {"site": "F5", "mean": -1.0, "tensor": [[-0.92, 0.02, 0.29], [0, -0.71, 0], [0.26, 0.03, -1.37]]}, {"site": "F6", "mean": -1.18, "tensor": [[-1.42, 0.69, -0.16], [0.71, -1.37, 0.17], [-0.17, 0.19, -0.73]]}, {"site": "F7", "mean": -1.18, "tensor": [[-1.43, -0.72, -0.18], [-0.74, -1.37, -0.17], [-0.19, -0.18, -0.75]]}]}, "ground_state": {"method": "r²SCAN", "program": "dft", "energy_above_hull_meV_per_atom": 5, "magnetic_order": "none"}, "notes_on_the_results": {"notes": ["The remaining notes are on the crystal's structure and ground state.", "The crystal lies 5 meV per atom above another structure of this formula, one built by analogy with a form of SmSnF₇, in space group P2_1/c."]}, "run_times": {"this_property": ["HSE06 single point (18 atoms, 12 k-points): 28 s on 16 vCPUs (Intel Xeon).", "HSE06 DFPT permittivity and Born charges with their ground state (18 atoms, 12 k-points, further k-points of its own for the field's response): 39 s on 16 vCPUs (AMD EPYC).", "Together these used 18 vCPU-minutes."]}}